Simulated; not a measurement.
{"formula": "KEuPSe4", "space_group": "P2_1/m", "property": "relaxed structure and ground state", "method": {"name": "rev-vdW-DF2", "program": "VASP 6.6.1", "in_general": "The crystal is relaxed with density functional theory in VASP, a plane-wave PAW code, using rev-vdW-DF2, a nonlocal van der Waals functional, with spin. DFT starts from a learned potential's guess (PET-MAD or PET-OMat) where that lies near the starting structure, and from the starting structure too where the guess goes far. A few collinear magnetic orders are tried wherever a moment survives, and the relaxation keeps the starting symmetry unless such an order lowers it. All this is at 0 K, for perfectly ordered crystals, without zero-point energy, spin–orbit coupling or a Hubbard U. VASP gives the energies, forces and stresses, and our own optimiser moves the atoms and the cell, with the stress corrected for the finite cutoff.", "caveats": ["The ground state's runs didn't search the filling of the open d or f shell, so a state of lower energy, perhaps with a gap, may have been missed."]}, "caution": "Some of these results are doubtful; see the notes after them.", "values": {"volume_Å3_per_atom": 28.4, "density_g_per_cm3": 4.49, "formation_energy_eV_per_atom": -0.985, "band_gap_eV": 0.0, "magnetic_order": "ferromagnetic", "net_spin_moment_μB_per_formula_unit": 6.91, "largest_atomic_spin_moment_μB": 6.74}, "structure": {"cell": {"a": 6.79, "b": 6.877, "c": 8.947, "beta": 107.88}, "sites": [["K", "2e", 0.232, 0.25, 0.432], ["Eu", "2e", 0.2698, 0.25, 0.9503], ["P", "2e", 0.7014, 0.25, 0.8054], ["Se", "2e", 0.8825, 0.25, 0.0624], ["Se", "2e", 0.903, 0.25, 0.65], ["Se", "4f", 0.4886, 0.5082, 0.7609]], "relaxed_in": "rev-vdW-DF2", "starting_structure": "a measured one from the Crystallography Open Database", "before_relaxation": {"space_group": "P2_1/m", "cell": {"a": 6.847, "b": 6.952, "c": 9.044, "beta": 107.68}, "sites": [["K", "2e", 0.2265, 0.25, 0.4305], ["Eu", "2e", 0.2713, 0.25, 0.9525], ["P", "2e", 0.6985, 0.25, 0.8037], ["Se", "2e", 0.8702, 0.25, 0.0529], ["Se", "2e", 0.9007, 0.25, 0.655], ["Se", "4f", 0.4951, 0.5018, 0.7558]]}}, "measured": ["Measured at 173 K: a = 6.847 Å, b = 6.952 Å, c = 9.044 Å and β = 107.68° (Aitken et al., Inorganic Chemistry, 2000; COD 4320829). The relaxed volume is 3.1% smaller. In the measured cell, the relaxed fractional coordinates put every atom within 0.10 Å of its measured place."], "notes_on_the_results": {"notes": ["Relaxed KEuPSe₄: space group P2_1/m, 14 atoms in the primitive cell, 28.40 Å³ per atom, 4.49 g/cm³", "Neighbours: K has 8 Se at 3.37 to 3.58 Å. Eu has 8 Se (6 at 3.05 to 3.13 and 2 at 3.58 Å) [1 more Se at 3.97 Å]. P has 4 Se (1 at 2.23 and 3 at 2.25 Å). Se1 has 1 P at 2.25 Å, 3 Eu (1 at 3.09 and 2 at 3.58 Å) and 1 K at 3.43 Å. Se2 has 1 P at 2.23 Å, 1 Eu at 3.05 Å and 3 K (1 at 3.39 and 2 at 3.58 Å). Se3 has 1 P at 2.25 Å, 2 Eu at 3.09 and 3.13 Å and 2 K at 3.37 and 3.42 Å. The shortest Eu–P distance is 3.55 Å and K–P 3.84 Å.", "DFT ends in this structure both from the starting structure and from a learned potential's guess.", "Formation energy: −0.985 eV per atom, from bcc K (space group Im-3m), bcc Eu (space group Im-3m, antiferromagnetic in rev-vdW-DF2), black P (space group Cmce; measured enthalpies usually start from red P or else from white P, which lies higher) and trigonal Se (space group P3_121).", "Magnetism: undecided, since the lowest states are too close to rank with confidence. One has opposed spins and no net moment, and the results here are for another, which is ferromagnetic, with a net moment of 6.91 μB per formula unit (μ₀M = 0.405 T). The pairs that Se bridges at over 140° are Eu–Se–Eu at 6.79 Å (148°) and 6.88 Å (147°). The moments within atomic spheres, whose radii are about 0.4 of each atom's shortest bond and so grow with it, are Eu 6.74 μB.", "No state is clearly lower than this one, of those found from ten collinear starts. On the structure relaxed from parallel spins, rougher runs with fewer k-points give the states these energies in meV per Eu, by the share of Eu–Eu pairs that are opposed: none at 4.55 Å, all at 5.30 Å, all at 6.79 Å, none at 6.88 Å and none at 8.49 Å, −1.3; none at 4.55 Å, all at 5.30 Å, all at 6.79 Å, none at 6.88 Å and all at 8.49 Å, −1.0; half at 4.55 Å, half at 5.30 Å, none at 6.79 Å, all at 6.88 Å and half at 8.49 Å, −0.7; none at 4.55 Å, none at 5.30 Å, none at 6.79 Å, none at 6.88 Å and all at 8.49 Å, −0.3; parallel, 0; half at 4.55 Å, half at 5.30 Å, all at 6.79 Å, all at 6.88 Å and half at 8.49 Å, +0.4. With the full k-points, and relaxed only where that promised a gain, the best other state lies 0.9 meV per Eu lower. That is within these runs' error, and here parallel spins are shown. The list leaves out further states, from +1.4 up.", "Band gap (rev-vdW-DF2): none, as the valence and conduction bands overlap, by at least 0.24 eV. The density of states at the Fermi level, averaged over about 0.1 eV, is 0.58 per eV per atom. Its spin polarisation is 75%, in favour of the majority spin. It isn't a half-metal: the minority spin has a gap of 1.18 eV, but the Fermi level lies 0.29 eV above it. But rev-vdW-DF2 puts europium's filled 4f states too high, which often closes a gap, and makes what is said of the two spins unreliable. The electrons here nearly fill whole bands, so the real crystal may well be a semiconductor."], "on_the_method": {"caveats": ["The density of states at the Fermi level, averaged over about 0.1 eV, is 0.58 per eV per atom. Its spin polarisation is 75%, in favour of the majority spin. It isn't a half-metal: the minority spin has a gap of 1.18 eV, but the Fermi level lies 0.29 eV above it. But rev-vdW-DF2 puts europium's filled 4f states too high, which often closes a gap, and makes what is said of the two spins unreliable."]}}, "run_times": {"this_calculation": ["VASP, rev-vdW-DF2 single point, 11 runs (14 atoms, spin-polarised): from 2.3 min (18 k-points, light settings) to 11 min (120 k-points) on 16 vCPUs, summing to 65 min.", "VASP, rev-vdW-DF2 single point, 9 runs (28 atoms, spin-polarised): from 6.3 min to 17 min (both of those: 36 k-points, light settings) on 32 vCPUs, summing to 92 min.", "The learned potential PET-OMat, finite-difference Hessian to precondition DFT's relaxation, 2 runs (14 atoms): 8 to 11 s each on 4 vCPUs.", "VASP, rev-vdW-DF2 relaxation, 2 runs (14 atoms, spin-polarised): 17 min (24 k-points, 5 steps) and 69 min (54 k-points, 10 steps) on 16 vCPUs.", "VASP, rev-vdW-DF2 single point with band energies (14 atoms, 144 k-points, bands at 157 k-points, spin-polarised): 25 min on 16 vCPUs (AMD EPYC).", "Together these used 96 vCPU-hours."]}}